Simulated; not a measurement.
{"formula": "CsKZn2Sb2", "space_group": "P-3m1", "property": "effective masses", "method": {"name": "r²SCAN+rVV10 without spin–orbit coupling or phonons, as the bare bands' conductivity masses, averaged over each edge's carriers at 300 K", "program": "The DFT code and BoltzTraP2 26.3.1", "known_error": "In our tests against HSE06 with spin–orbit coupling, r²SCAN's mean masses were 8% off for the electrons of 12 semiconductors and 13% off for the holes of nine, which were mostly too light."}, "notes": ["A carrier's mass is the harmonic mean over directions.", "The distance to the next band is the least at one k-point, among the states within 0.1 eV of the edge.", "Spin–orbit coupling on its heavy atoms can change the masses markedly.", "Spin–orbit coupling splits a degenerate valence top, and can make the holes' density-of-states mass lighter.", "The remaining notes are on the crystal's structure and ground state.", "Without spin–orbit coupling, a narrow gap in r²SCAN+rVV10 of a compound of Sb, Te, Hg or Tl can be too wide as well as too narrow.", "With spin–orbit coupling a gap in r²SCAN+rVV10 is usually too narrow, so it needn't be nearer the real one than the gap without."], "structure": {"cell": {"a": 4.526, "c": 11.167}, "sites": [["Cs", "1a", 0, 0, 0], ["K", "1b", 0, 0, 0.5], ["Zn", "2d", "1/3", "2/3", 0.2705], ["Sb", "2d", "1/3", "2/3", 0.7325]], "relaxed_in": "r²SCAN+rVV10", "starting_structure": "a calculated one from the Alexandria database"}, "values": {"electron_mass_mₑ": 0.46, "electron_masses_by_direction_mₑ": {"in the ab plane": 0.39, "along c": 0.72}, "electron_density_of_states_mass_mₑ": 1.1, "effective_density_of_conduction_states_at_300_K_per_cm3": 2.7e+19, "conduction_bottom_at": "M", "distance_to_the_next_conduction_band_eV": 0.07, "hole_mass_mₑ": 0.35, "hole_masses_by_direction_mₑ": {"in the ab plane": 0.24, "along c": 5.4}, "hole_density_of_states_mass_mₑ": 0.93, "effective_density_of_valence_states_at_300_K_per_cm3": 2.3e+19, "valence_top_at": "Γ", "distance_to_the_next_valence_band_eV": 0.0}, "ground_state": {"method": "r²SCAN+rVV10", "program": "dft", "energy_above_hull_meV_per_atom": 0, "magnetic_order": "none"}, "notes_on_the_results": {"notes": ["Two bands meet at the valence top, to within 5 meV."]}, "run_times": {"this_property": ["r²SCAN+rVV10 single point with band energies (6 atoms, 144 k-points, bands at 31 k-points): 13 s on 4 vCPUs (Intel Xeon).", "r²SCAN+rVV10 single point with band energies, 5 runs (6 atoms, 144 k-points): from 8 s (bands at 320 k-points) to 22 s (bands at 253 k-points) on 16 vCPUs (Intel Xeon), summing to 67 s.", "BoltzTraP2, band interpolation and Boltzmann transport (6 atoms, 6 bands, 653 irreducible k-points): 21 s on 4 vCPUs (AMD EPYC).", "Together these used 20 vCPU-minutes."]}}